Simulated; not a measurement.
{"formula": "Tl5AsSe4Br2", "space_group": "Amm2", "property": "Bader charges", "method": {"name": "r²SCAN+rVV10, with Bader's analysis of the density", "program": "our DFT code", "known_error": "In our tests on over 100 crystals, our DFT code's and VASP's mean charges of an element differed by 0.01 e in the median, and by about 0.3 e at most, in perchlorates, where our DFT code's match a calculation with all the electrons."}, "notes": ["A Bader charge is not an oxidation state: in a salt it's usually smaller, and in an alloy it also counts how the atoms share the space.", "Our own script averages the atoms' charges, and gives any maximum of the density on a bond between two like atoms of a non-metal or metalloid to those atoms.", "The values leave out spin–orbit coupling.", "The remaining notes are on the crystal's structure and ground state.", "Without spin–orbit coupling, a narrow gap in r²SCAN+rVV10 of a compound of Sb, Te, Hg or Tl can be too wide as well as too narrow."], "caution": "The crystal's structure or ground state is in some doubt; see the notes after the results.", "structure": {"cell": {"a": 9.956, "b": 9.83, "c": 7.897}, "sites": [["Tl", "2a", 0, 0, 0], ["Tl", "8f", 0.257, 0.1827, 0.4152], ["As", "2b", 0.5, 0, 0.8598], ["Se", "4c", 0.3059, 0, 0.0289], ["Se", "4e", 0.5, 0.1961, 0.6965], ["Br", "4d", 0, 0.1994, 0.692]], "relaxed_in": "r²SCAN+rVV10", "starting_structure": "a calculated one from the Alexandria database"}, "values": {"mean_charges_e": {"Tl": 0.59, "As": 0.65, "Se": -0.58, "Br": -0.66}, "mean_basin_volumes_Å3": {"Tl": 32.0, "As": 17.7, "Se": 32.9, "Br": 37.0}}, "ground_state": {"method": "r²SCAN+rVV10", "program": "our DFT code", "energy_above_hull_meV_per_atom": 44, "magnetic_order": "none"}, "notes_on_the_results": {"notes": ["The remaining notes are on the crystal's structure and ground state.", "The crystal's relaxation moved far from the starting structure."]}, "run_times": {"this_property": ["Our DFT code, r²SCAN+rVV10 single point with Bader charges (12 atoms, 108 k-points): 1.7 min on 4 vCPUs (Intel Xeon)."]}}